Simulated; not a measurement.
{"formula": "Y2O3", "space_group": "P-3m1", "property": "point defect", "of": {"defect": "Y vacancy"}, "method": {"name": "HSE06 supercell at one k-point, with the atoms held where r²SCAN left them after a search in PBEsol, and corrected for its size", "program": "VASP 6.6.1, with our DFT code for the band gap and the permittivities, and pydefect 0.10.1 for the correction", "known_error": "This sort of defect wasn't checked systematically, but donors' levels deeper than 0.1 eV were 0.3 eV from measured ones on average, and anion vacancies' 0.5 eV."}, "notes": ["Charges from +3 to −3 were calculated, in a supercell of 70 atoms whose images lie 9.7 Å apart. There, at one mean-value k-point, away from Γ, VASP relaxed 33 defect structures with PBEsol, and then, with r²SCAN, the best at each charge that the defect held. A relaxation stops, often at its first step in the second functional, once it is predicted to gain under 4 meV more in the first or 8 meV in the second, and that gain is counted. One that runs out of steps may have up to 50 meV left. The size correction (after Kumagai and Oba) uses a static permittivity of 18.7 to 19.1 by axis.", "VASP then ran HSE06 on six of the defect's structures and on the perfect cell, with the atoms held. Those are the states that were stable in r²SCAN or might become so, and the hybrid hasn't tested any other charge. The valence-band top is the perfect cell's highest level, moved by r²SCAN's step from its k-point to the true top, and the gap of 5.7 eV is HSE06's by our DFT code.", "Only the nearest neighbours are listed, so longer bonds may be left out.", "The remaining notes are on the crystal's structure and ground state.", "The gap in r²SCAN is typically 20 to 30% too narrow, by our tests."], "caution": "Some of these results are doubtful; see the notes after them.", "values": {"host_band_gap_eV": 5.75, "stable_charges": [2, 1, -1, -3], "transition_levels": [{"charges": "+2/+1", "above_valence_band_eV": 0.49, "below_conduction_band_eV": 5.26}, {"charges": "+1/-1", "above_valence_band_eV": 1.38, "below_conduction_band_eV": 4.37}, {"charges": "-1/-3", "above_valence_band_eV": 1.61, "below_conduction_band_eV": 4.13}]}, "structure": {"cell": {"a": 3.656, "c": 5.847}, "sites": [["Y", "2d", "1/3", "2/3", 0.2492], ["O", "1a", 0, 0, 0], ["O", "2d", "1/3", "2/3", 0.6467]], "relaxed_in": "r²SCAN", "starting_structure": "a calculated one from the Open Quantum Materials Database"}, "ground_state": {"method": "r²SCAN", "program": "our DFT code", "energy_above_hull_meV_per_atom": 55, "magnetic_order": "none"}, "notes_on_the_results": {"notes": ["As the Fermi level rises through the gap, the defect's charge goes from +2 to +1, then −1, then −3. (+2/+1) lies 0.49 eV above the valence-band top and 5.26 eV below the conduction-band bottom. (+1/−1) lies 1.38 eV above the valence-band top and 4.37 eV below the conduction-band bottom. It takes more than one electron at once (negative U), and there the charge 0 lies 0.14 eV higher. (−1/−3) lies 1.61 eV above the valence-band top and 4.13 eV below the conduction-band bottom. It takes more than one electron at once (negative U), and there the charge −2 lies 0.46 eV higher.", "Counting from the valence-band top, the study from r²SCAN's energies, in the same gap, has (+2/+1) at 0.62 eV; (+1/−1) at 1.37 eV; (−1/−3) at 1.43 eV.", "At a charge of −3, its 7 nearest O (at first 2.20 to 2.56 Å away) move by up to 0.9 Å outwards. At a charge of −1, one O atom nearby moves 1.3 Å, and then has 1 O at 1.50 Å, while 3 other O atoms move 0.8 to 1.0 Å. At a charge of +1, one O atom nearby moves 2.0 Å, into the empty site, and then has 2 O at 1.47 Å, while one other O atom moves 1.1 Å away from the site. At a charge of +2, with one unpaired electron and 76% of the atoms' spin on two O, one O atom nearby moves 2.1 Å, into the empty site, and then has 2 O at 1.34 to 1.39 Å, while one other O atom moves 1.1 Å away from the site.", "At a charge of 0, HSE06 leaves a force of 2.0 eV/Å, net of any in the perfect cell, on an atom of a localised state that misses being stable by 0.14 eV, so that state might gain up to some tenths of an eV by relaxing.", "At a charge of +3 and −1 at least one starting structure didn't settle, or rearranged the whole cell, and is left out. At a charge of −1 or above, the vacancy's holes can bond the anions around it in many ways. So further starting structures brought those anions together, or moved one towards the empty site. The most promising new structures, if any, were also relaxed in r²SCAN, and count where it finds them clearly lower. A still lower one isn't ruled out.", "HSE06 often makes so wide a gap too narrow, by a few tenths of an eV or, in the widest, by over 2 eV, so levels may lie further from one edge or both than is given, and one just inside the true gap may be missed.", "The remaining notes are on the crystal's structure and ground state.", "The crystal lies 55 meV per atom above another structure of this formula, a measured one (COD 1513300) in space group Ia-3."]}, "run_times": {"this_property": ["Our DFT code, r²SCAN single point (5 atoms, 196 k-points): 2 s on 4 vCPUs (AMD EPYC 9R45).", "Our DFT code, HSE06 single point with band energies (5 atoms, 100 k-points, bands at 2 k-points): 12 s on 16 vCPUs (AMD EPYC).", "Our DFT code, r²SCAN single point with band energies (5 atoms, 320 k-points, bands at 4 k-points): 6 s on 4 vCPUs (AMD EPYC).", "Our DFT code, r²SCAN DFPT Γ-point phonons, permittivity and Born charges with their ground state (5 atoms, 196 k-points, further k-points of its own for the field's response): 24 s on 4 vCPUs (Intel Xeon Platinum 8175M).", "pydefect, finite-size charge corrections, 50 runs: 2 to 6 s each on 4 vCPUs, summing to 2.1 min.", "Its runs, timed or not, include those on the perfect crystal, and the semilocal search for the defect's structures."]}}